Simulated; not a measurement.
{"title": "In dissolved in Mo₂C", "series": ["Guests in Mo₂C, between the sites", "Guests in Mo₂C, on the C site", "Guests in Mo₂C, on the Mo site", "In in conducting carbides, between the sites", "In in conducting carbides, on a metal's site", "In in conducting carbides, on a non-metal's site"], "method": "Plane-wave PAW DFT in our DFT code, in a neutral periodic cell of the ideal crystal, of fixed size, at 0 K, with no zero-point energy or spin–orbit coupling. The learned potential PET-OMat-S 1.0 proposed starting structures, and gives none of the values. r²SCAN relaxed them with quicker settings: a 2×2×2 k-mesh, a smearing of 0.2 eV, coarser grids, larger cores for a host's late metals, and plane waves that fade out around 390 eV. r²SCAN's energies are single points at those structures, on a 6×6×5 mesh (interpolated from a coarser one) with that cutoff at 450 eV and a search for lower electronic and magnetic states, and are extrapolated from a smearing of 0.1 eV to none. PBEsol, RPBE and optB86b-vdW gave single points on the coarse mesh, with spin only where r²SCAN has moments and with those structures stretched to each one's own lattice, and take r²SCAN's correction for the mesh.", "definitions": "A solution energy is that of putting one guest atom in the crystal, and is positive where that costs energy. The guest comes from body-centred tetragonal In. A removed host atom goes to a reservoir at either of two limits. Each is where the host meets that pure element (body-centred cubic Mo; diamond) or, if that comes first, where the other element's vacancies cost nothing. Each method has its own limits, which are named as in r²SCAN. These are outer bounds, which ignore antisites, the host's other compounds and any that the guest would form. A relaxation volume is by how much the defect would swell the crystal at a fixed shape (which the bulk modulus also assumes), from the cell's pressure. The strain energy is roughly what that swelling would take off the solution energy, and hasn't been taken off. A route's highest saddle includes the making of any vacancy, and so is its activation energy in equilibrium, along its easiest direction. Routes and sites that aren't listed aren't compared, and may be lower.", "known_errors": "These solution energies haven't been checked against measurements. Interstitials' barriers in compounds haven't been checked against measurements. In compounds, activation energies were on average 51% off the measured ones, and 9 of 10 were too high. That misses our mark for the values. In tests, a final mesh 1.6 times as dense moved 9 solution energies by 0.03 eV on average (0.9% of their size, and 0.06 eV at most). Cells of twice the size moved 15 solution energies by 0.05 eV on average (1.4% of their size, and 0.19 eV at most). VASP in our DFT code's place moved 9 solution energies by 0.01 eV on average (0.3% of their size, and 0.03 eV at most).", "host": {"name": "Mo₂C", "structure": "anti-α-PbO₂ type", "space_group": "Pbcn (60)", "r²SCAN lattice constants, Å": [4.725, 6.052, 5.209], "r²SCAN bulk modulus, GPa": 308, "supercell": "144 sites, at least 12.05 Å from their images", "formation energy, eV per atom": {"r²SCAN": -0.17, "PBEsol": -0.2, "RPBE": -0.18, "optB86b-vdW": -0.19}, "r²SCAN mean Bader charges, e": {"Mo": 0.8, "C": -1.61}, "r²SCAN chemical potentials, in eV from the pure elements'": {"Mo-rich": {"Mo": 0.0, "C": -0.51}, "C-rich": {"Mo": -0.25, "C": 0.0}}}, "sites": {"on the Mo site": {"solution energy, eV": {"against pure Mo": {"r²SCAN": 2.6, "PBEsol": 2.8, "RPBE": 2.86, "optB86b-vdW": 2.8}, "Mo-rich": {"r²SCAN": 2.6, "PBEsol": 2.8, "RPBE": 2.86, "optB86b-vdW": 2.8}, "C-rich": {"r²SCAN": 2.35, "PBEsol": 2.5, "RPBE": 2.58, "optB86b-vdW": 2.52}}, "agreement": "r²SCAN, PBEsol, RPBE and optB86b-vdW put its value against pure Mo from 2.60 to 2.86 eV, a spread of 10% of r²SCAN's value.", "in r²SCAN": {"guest's nearest atoms' distances, Å": {"C": [2.28, 2.28, 2.29], "Mo": [2.82, 2.86, 2.9]}, "guest's Bader charge, e": 0.75, "guest's Bader volume, Å³": 14.5, "guest's moment, μB": 0.0, "relaxation volume, Å³": 4.8, "those distances in the perfect crystal, Å": {"C": [2.1, 2.1, 2.13]}, "guest's distance from the site, Å": 0.16, "largest move of a host atom, Å": 0.18, "strain energy of the fixed cell, eV": 0.01, "atoms around the guest (x y z from it, Å)": "C -1.42 -0.05 1.78; C 1.12 -1.72 -0.99; C -1.44 1.51 -0.95; Mo 2.24 1.49 0.84; Mo 2.19 -0.08 -1.84; Mo 2.27 -1.65 0.76; Mo -0.17 1.42 2.60; Mo -0.22 3.01 -0.02; Mo -0.19 1.46 -2.65; Mo -2.57 1.46 0.83; Mo -2.51 -1.58 0.83; Mo -0.23 -1.63 2.62; Mo -0.16 -3.09 -0.05; Mo -0.15 -1.63 -2.66; Mo -2.59 0.01 -1.81"}}, "on the C site": {"solution energy, eV": {"against pure C": {"r²SCAN": 7.67, "PBEsol": 7.86, "RPBE": 7.82, "optB86b-vdW": 7.67}, "Mo-rich": {"r²SCAN": 7.17, "PBEsol": 7.25, "RPBE": 7.27, "optB86b-vdW": 7.11}, "C-rich": {"r²SCAN": 7.67, "PBEsol": 7.86, "RPBE": 7.82, "optB86b-vdW": 7.67}}, "agreement": "r²SCAN, PBEsol, RPBE and optB86b-vdW put its value against pure C from 7.67 to 7.86 eV, a spread of 2% of r²SCAN's value.", "in r²SCAN": {"guest's nearest atoms' distances, Å": {"Mo": [2.48, 2.5, 2.63, 2.66, 2.7, 3.03, 3.07, 3.09], "C": [2.74, 2.88, 3.12]}, "guest's Bader charge, e": -0.05, "guest's Bader volume, Å³": 16.5, "guest's moment, μB": 0.0, "relaxation volume, Å³": 17.1, "those distances in the perfect crystal, Å": {"Mo": [2.1, 2.1, 2.1, 2.1, 2.13, 2.13]}, "guest's distance from the site, Å": 1.08, "largest move of a host atom, Å": 1.4, "strain energy of the fixed cell, eV": 0.16, "atoms around the guest (x y z from it, Å)": "Mo 1.07 1.48 -1.68; Mo 0.33 -0.84 2.33; Mo 0.28 -2.51 -0.74; Mo -2.19 0.78 1.30; Mo -2.10 -0.66 -1.57; C -0.82 0.83 -2.48; C 1.61 2.37 0.24; Mo 2.70 0.80 1.12; Mo 0.38 2.32 1.97; Mo -1.93 -2.15 1.10; C -0.83 0.82 2.89; Mo 2.77 -0.71 -1.54; Mo -1.93 2.29 -1.46; Mo 0.34 -0.74 -3.26"}}, "added, as an interstitial": {"solution energy, eV": {"r²SCAN": 7.66, "PBEsol": 7.78, "RPBE": 7.87, "optB86b-vdW": 7.59}, "agreement": "r²SCAN, PBEsol, RPBE and optB86b-vdW put it from 7.59 to 7.87 eV, a spread of 4% of r²SCAN's value.", "in r²SCAN": {"form": "The guest lies off the sites, 0.88 Å from the nearest. Empty or shared sites: Mo (0.9 Å from the guest), C (1.3 Å from the guest), Mo (3.7 Å from the guest). An atom of Mo (2.5 Å from the guest) lies off the sites, 2.29 Å from an atom of C. An atom of C (3.3 Å from the guest) lies off the sites, 2.07 Å from an atom of Mo. An atom of Mo (4.2 Å from the guest) lies off the sites, 2.23 Å from an atom of C.", "guest's nearest atoms' distances, Å": {"Mo": [2.52, 2.55, 2.69, 2.71, 2.75, 2.94, 3.0, 3.21, 3.25], "C": [2.59, 2.67, 3.2]}, "guest's Bader charge, e": 0.13, "guest's Bader volume, Å³": 16.0, "guest's moment, μB": 0.0, "relaxation volume, Å³": 20.1, "atoms around the guest (x y z from it, Å)": "Mo -1.36 -1.21 -1.74; Mo -0.19 1.02 2.33; C 0.85 -0.66 -2.36; C -1.48 -2.20 0.32; Mo 2.23 -0.65 1.36; Mo -0.16 2.64 -0.60; Mo 2.13 0.87 -1.51; Mo -2.60 -0.66 1.21; Mo -0.26 -2.15 2.08; C 0.92 -0.64 2.99; Mo -2.68 1.04 -1.43; Mo 2.03 -2.12 -1.39; C 3.14 0.89 0.32; Mo -0.26 0.91 -3.20; Mo 2.04 2.39 1.23", "strain energy of the fixed cell, eV": 0.22}}}, "compared": {"Mo-rich": {"lowest of these sites": {"r²SCAN": "Mo site", "PBEsol": "Mo site", "RPBE": "Mo site", "optB86b-vdW": "Mo site"}, "each route's highest saddle over the guest on its lowest site, eV": {"as an interstitial": {"r²SCAN": 5.74, "PBEsol": 5.53, "RPBE": 5.53, "optB86b-vdW": 5.35}, "by Mo vacancies": {"r²SCAN": 4.96, "PBEsol": 5.5, "RPBE": 4.87, "optB86b-vdW": 5.23}}, "lowest of these routes": {"r²SCAN": "by Mo vacancies", "PBEsol": "by Mo vacancies", "RPBE": "by Mo vacancies", "optB86b-vdW": "by Mo vacancies"}}, "C-rich": {"lowest of these sites": {"r²SCAN": "Mo site", "PBEsol": "Mo site", "RPBE": "Mo site", "optB86b-vdW": "Mo site"}, "each route's highest saddle over the guest on its lowest site, eV": {"as an interstitial": {"r²SCAN": 5.99, "PBEsol": 5.83, "RPBE": 5.8, "optB86b-vdW": 5.63}, "by Mo vacancies": {"r²SCAN": 4.7, "PBEsol": 5.2, "RPBE": 4.6, "optB86b-vdW": 4.95}}, "lowest of these routes": {"r²SCAN": "by Mo vacancies", "PBEsol": "by Mo vacancies", "RPBE": "by Mo vacancies", "optB86b-vdW": "by Mo vacancies"}}}, "run_times": ["r²SCAN relaxation of the perfect supercell, in our DFT code (144 atoms): 133 s on 16 vCPUs (AMD EPYC).", "r²SCAN single points at the full cutoff, on the fine mesh with a search for lower electronic states, and on the coarse mesh, in our DFT code (144 atoms): 696 s on 32 vCPUs (AMD EPYC).", "single points in PBEsol, RPBE, optB86b-vdW, in our DFT code (144 atoms): 395 s on 8 vCPUs (AMD EPYC).", "relaxations of a reference crystal or molecule in each functional, in our DFT code, 8 runs (1 to 12 atoms): 5 to 66 s each on 8 vCPUs (AMD EPYC, Intel Xeon).", "a search for single sites' forms with the learned potential PET-OMat-S 1.0, which only proposes structures, 2 runs (144 atoms): 52 to 101 s each on 4 vCPUs (AMD EPYC).", "r²SCAN relaxations of one site, in our DFT code, 2 runs (144 atoms): 188 to 446 s each on 8 vCPUs (AMD EPYC 9755).", "r²SCAN single points at the full cutoff, on the fine mesh with a search for lower electronic states, and on the coarse mesh, in our DFT code, 8 runs (144 to 145 atoms): 41 to 50 s each on one H100.", "single points in PBEsol, RPBE, optB86b-vdW, in our DFT code, 3 runs (144 to 145 atoms): 13 to 45 s each on one H100.", "a search for forms and paths with the learned potential PET-OMat-S 1.0, which only proposes structures (145 atoms): 2,099 s on 8 vCPUs (AMD EPYC).", "a stretch of the search for the lowest path, which is many r²SCAN relaxations and elastic bands, in our DFT code (145 atoms): 633 s on one H100."]}